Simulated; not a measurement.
{"formula": "Na2TlAgF6", "space_group": "R3", "property": "spin–orbit splittings at the band edges", "method": {"name": "r²SCAN with spin–orbit coupling", "program": "dft", "known_error": "In our tests on 11 semiconductors with no atom heavier than tellurium, r²SCAN's split-off energies were typically 5% under the measured ones (in Carrier and Wei, arXiv:cond-mat/0403409), while its gaps are usually too narrow, and its spin splittings have had only one test against measurement (Sakano et al., arXiv:1205.3005)."}, "notes": ["The bands, and so the gap, were made self-consistent with spin–orbit coupling, with no atom moved.", "Coordinates of k are in the reciprocal axes of the conventional cell.", "The remaining notes are on the crystal's structure and ground state.", "r²SCAN puts Cu's and Ag's filled d levels too high, so such a compound's gap is typically 1 to 2 eV too narrow, and can close."], "caution": "Some of these results are doubtful; see the notes after them.", "values": {"r²SCAN_gap_without_the_coupling_eV": 1.31, "r²SCAN_gap_with_the_coupling_eV": 1.23, "valence_top_at": "near k = (0.08, 0, 0.08)", "conduction_bottom_at": "Γ", "valence_spin_splitting_meV": 12, "valence_spin_splitting_coefficient_α_eV_Å": 0.08, "conduction_spin_splitting_meV": 0, "conduction_spin_splitting_coefficient_α_eV_Å": "under 0.05"}, "structure": {"cell": {"a": 5.828, "c": 15.24}, "sites": [["Na", "3a", 0, 0, 0], ["Na", "3a", 0, 0, 0.4921], ["Tl", "3a", 0, 0, 0.7003], ["Ag", "3a", 0, 0, 0.2136], ["F", "9b", 0.0213, 0.7286, 0.604], ["F", "9b", 0.0276, 0.3445, 0.7641]], "relaxed_in": "r²SCAN", "starting_structure": "a calculated one from the Alexandria database"}, "ground_state": {"method": "r²SCAN", "program": "dft", "energy_above_hull_meV_per_atom": 24, "magnetic_order": "none"}, "notes_on_the_results": {"notes": ["r²SCAN's gap with the coupling, 1.23 eV, is well under HSE06's with spin–orbit coupling, 2.62, which can make the spin splittings many times too large.", "Without the coupling, neither edge is a threefold level that lies clear of the other bands, so no split-off energy is given.", "Spins at the valence edge: the band's two branches lie 12 meV apart. The edge lies 0.109 Å⁻¹ from Γ, where time reversal makes them meet, and 2.9 meV higher than the band there. Near Γ they part by 2αk, with a linear coefficient α of 0.08 eV Å along [0 0 1] and 0.05 across it. The spins keep mostly to one axis, along [0 0 1]. Their component along it makes up 100% of their squared length, with each direction of k weighted by its splitting squared. But the spin–orbit field that splits the branches keeps less to one axis than the spins do, since they follow it more fully along some axes than along others. The field's share, which is the largest α² over the sum of α² along α's three principal axes, is 57%, and counts as the overall share. Rashba's pattern makes up 0% of the spins' squared length, with the same weights.", "Spins at the conduction edge: the band's two branches lie within 1 meV of each other. Near Γ they have no splitting that is linear in k, or one with a coefficient under 0.05 eV Å. The fit gives about 0.018, which is too small to be resolved here."]}, "run_times": {"this_property": ["r²SCAN+SOC single point with band energies (10 atoms, 4×4×4 k-mesh, with a search for the band edges over many further k-points): 31 s on 16 vCPUs (Intel Xeon)."]}}